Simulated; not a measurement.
{"formula": "LiCuMn2O6", "space_group": "Cm", "property": "refractive index and optical absorption", "method": {"name": "r²SCAN+U by independent particles, moved to HSE06's gap, without excitons, local fields, phonons or spin–orbit coupling", "program": "dft", "known_error": "We have no test on magnets, and in our tests on 54 other crystals with direct gaps over 1.2 eV, it missed the refractive index measured below the gap by 3% on average."}, "notes": ["The onsets share the error of HSE06's gap. In our tests on 44 magnetic insulators of 3d metals, HSE06 missed the measured gap, mostly an edge of absorption, by 0.7 eV on average, and was usually too wide.", "The remaining notes are on the crystal's structure and ground state.", "r²SCAN binds monovalent Cu in oxides too weakly against divalent Cu and the metal, by about 0.1 eV for each Cu atom in our test against measurement. So it makes Cu₂O unstable against CuO and Cu, though the real one is stable.", "In our tests on oxides, the gap in r²SCAN with a U missed measured ones by 0.5 eV on average, and was about as often too wide as too narrow.", "r²SCAN+U can choose the wrong magnetic order, or give one to a crystal that really has none."], "caution": "Some of these results are doubtful; see the notes after them.", "structure": {"cell": {"a": 16.015, "b": 2.777, "c": 5.671, "beta": 106.39}, "sites": [["Li", "2a", 0, 0, 0], ["Cu", "2a", 0.2945, 0, 0.4506], ["Mn", "2a", 0.6183, 0, 0.4094], ["Mn", "2a", 0.9744, 0, 0.513], ["O", "2a", 0.0971, 0, 0.6185], ["O", "2a", 0.1221, 0, 0.2005], ["O", "2a", 0.4651, 0, 0.7246], ["O", "2a", 0.4906, 0, 0.2932], ["O", "2a", 0.7396, 0, 0.5587], ["O", "2a", 0.8516, 0, 0.3514]], "relaxed_in": "r²SCAN+U (U = 1.7 eV on Mn)", "starting_structure": "a calculated one from the Alexandria database"}, "values": {"refractive_index_at_long_wavelengths": 2.32, "electronic_permittivity": 5.45, "refractive_index_at_589_nm": 2.67, "refractive_index_at_589_nm_by_polarisation": {"nearly perpendicular to the ab plane": 2.03, "at 29° from b": 2.94, "at 29° from a": 3.04}, "birefringence_at_long_wavelengths": 0.632, "birefringence_at_589_nm": 1.005, "abbe_number": null, "onset_of_direct_absorption_at_1_per_μm_eV": 2.14, "onset_above_band_gap_eV": 0.07, "onset_of_direct_absorption_at_10_per_μm_eV": 2.69, "direct_absorption_at_589_nm_per_μm": 0.45, "efficiency_of_an_ideal_solar_cell_0.5_μm_thick_by_direct_absorption_percent": 19.2}, "ground_state": {"method": "r²SCAN+U", "program": "dft", "energy_above_hull_meV_per_atom": 82, "magnetic_order": "antiferromagnetic"}, "notes_on_the_results": {"notes": ["Every transition is moved up by 1.05 eV, which makes the least direct gap 2.09 eV, as in HSE06. That is also its band gap, to within 0.02 eV.", "The transition across r²SCAN+U's least direct gap is weak: its Kane energy 2|p|²/m is 0.02 eV, as a mean over polarisations. No transition at that point up to 3.0 eV higher has a mean Kane energy of 1 eV.", "Some polarisation reaches 1 per μm at 2.10 eV, and at 2.36 eV all of them do, a spread of 0.26 eV. The first polarisation lies at 35° from a and the last nearly perpendicular to the ab plane, 85° apart.", "Up to 9 eV, the mean ε₂, smoothed by 0.1 eV, has peaks of 4.5 at 3.5 eV, 5.9 at 4.3 eV and 6.4 at 5.4 eV.", "Light of 589 nm lies above the direct gap, so the index there is the real part of a complex one, which we haven't tested and which can change fast with the wavelength. The mean index rises by 0.1042 from 656 to 486 nm, for an Abbe number of 16.1, which doesn't count, since the crystal absorbs at or near those wavelengths.", "The mean indices, the absorption, its onsets and the efficiency are from n and k averaged over the three principal polarisations, whose permittivities are the eigenvalues of the complex tensor. The electronic permittivity is the mean of those eigenvalues in the static limit, and so needn't be the mean index squared. At 589 nm the three polarisations have indices of 2.03, 2.94 and 3.04, and coefficients 4πk/λ of 0.10, 0.13 and 1.1 per μm. The onsets that are given for single polarisations are for linear ones, which needn't be these. Where the polarisations differ much, a real film or powder can be far from their mean, depending on its grains' size and orientation.", "Sunlight (AM1.5G) offers 13.1 mA/cm² above the band gap of 2.07 eV, of which a film 500 nm thick on a mirror, with no reflection at its front, absorbs 11.8. With only the radiative loss of a perfect absorber with that gap, a film's efficiency would be 19.2%. That is as uncertain as the absorption near the edge.", "The shift exceeds the gap that it corrects, so the strength of the absorption near the edge is uncertain. Where that absorption is strong, the index is uncertain too, even at long wavelengths. In a magnet one shift for all transitions is crude, and those within an ion's own shell, which colour many such crystals, are missing. Its magnetic order, with its orbitals, has less symmetry than the given structure, and so adds to any difference between polarisations. Domains, or warmth, would average that part out."]}, "run_times": {"this_property": ["HSE06 single point with band energies (20 atoms, 32 k-points, bands at 3 k-points, spin-polarised): 92 s on 16 vCPUs (Intel Xeon).", "r²SCAN+U single point with independent-particle optics (20 atoms, 192 k-points, 163 bands, k·p interpolation between the k-points, spin-polarised): 97 s on 16 vCPUs (AMD EPYC).", "r²SCAN+U single point with independent-particle optics (20 atoms, 192 k-points, 1 k-point for the optics, 46 empty bands, spin-polarised): 3.0 min on 16 vCPUs (Intel Xeon).", "Together these used 98 vCPU-minutes."]}}